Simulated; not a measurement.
{"material": "amorphous Zr₇₈Al₂₂", "family": "amorphous metals", "design": {"base": "Zr", "second": "Al", "second_percent": 22, "third": null, "third_percent": 0, "fourth": null, "fourth_percent": 0}, "nominal_atomic_percent": {"Al": 22.0, "Zr": 78.0}, "method": "One cell of this glass, which learned potentials quenched from the melt and DFT then relaxed. One cell's values scatter about the glass's. So fast a quench leaves more disorder than a real glass has, and the composition may really crystallise or unmix. VASP then calculated the cells in r²SCAN at one k-point, without spin. A cell counts as relaxed if no force is over 0.15 eV/Å. For the moduli, our DFT code relaxed the atoms of this cell further, to a tolerance of 0.01 eV/Å, in r²SCAN at one k-point, at VASP's volume and with spin treated as in VASP. No atom moved by more than 0.02 Å. Our DFT code then relaxed the atoms again under each of six strains, at ±1%. A cell gives no moduli if an atom then moves by over 0.15 Å. One k-point is coarse for a metal, so a finer mesh could move the moduli either way. The moduli are Voigt's averages, an upper bound. Neighbours are counted within the mean of their solid-angle shells, and their means are over the atoms. The mean bond length averages each kind of bond's median. The formation energy is from the elements' crystals and molecules, whose runs had their own cutoff and k-meshes, with no correction.", "check_against_measurements": {"summary": "Against measurements on amorphous metals, this method's mean error, and its root-mean-square error in a change, were: density 3% high and 9% (31 cases); Young's modulus 9% low and 17% (58 cases, and 2 with no value). Over amorphous materials of all sorts, they were 1% high and 2% for 50 bond lengths, and 1% high and 13% for 53 coordination numbers. No formation energy or thermal conductivity was compared. Magnetisations were compared almost only for alloys rich in Fe, Co and Ni. The spins start parallel, so a dilute alloy can keep a moment here and really be no ferromagnet, as Co₄₅Y₅₅ did, with 0.12 T. Moduli for which DFT relaxed the atoms under strain, as here, weren't compared with measurements. In those that were, a learned potential proposed how the atoms shift, which relaxes them less fully, and so gives stiffer values. So this record's method is probably further below measured moduli, on average, than that comparison shows.", "properties": {"density": {"bar": "missed, with an error in a change of 9%, against a bar of 5.5% and 80% for predicting no change", "least_change_taken_as_resolved": "10%"}, "Young's modulus": {"bar": "unchecked", "least_change_taken_as_resolved": "22%"}}}, "atoms_in_the_cell": {"Al": 22, "Zr": 78}, "density_g_per_cm3": 5.885, "youngs_modulus_gpa": 70.937, "mean_coordination": 12.08, "mean_bond_length_angstrom": 3.131, "formation_energy_ev_per_atom": -0.125, "bulk_modulus_gpa": 95.925, "shear_modulus_gpa": 25.763, "failures": [], "structure_from_the_learned_potential": {"cubic_cell_side_angstrom": 12.959, "positions_angstrom": {"Al": [[6.801, 12.771, 7.607], [5.251, 5.958, 11.423], [0.522, 6.806, 0.578], [1.347, 3.979, 2.422], [8.129, 5.55, 6.761], [8.497, 4.37, 4.332], [4.913, 10.183, 1.934], [10.71, 12.475, 2.835], [12.777, 10.71, 2.193], [5.921, 4.796, 0.883], [1.023, 9.39, 4.358], [10.4, 8.672, 9.109], [7.454, 9.057, 1.458], [4.427, 2.68, 0.92], [3.174, 0.029, 6.049], [9.104, 8.917, 3.521], [3.344, 5.595, 6.06], [5.93, 5.051, 5.3], [9.203, 12.37, 12.86], [1.476, 12.341, 11.56], [8.829, 3.791, 8.786], [12.14, 2.493, 11.673]], "Zr": [[4.785, 10.596, 6.885], [3.551, 10.369, 12.205], [11.414, 0.574, 5.608], [7.677, 9.927, 8.301], [2.99, 1.574, 3.348], [9.016, 1.597, 4.046], [1.575, 1.93, 10.214], [0.285, 10.273, 9.571], [3.424, 10.963, 4.185], [6.312, 2.791, 3.223], [4.15, 3.415, 10.891], [0.443, 9.757, 12.59], [4.209, 2.76, 5.697], [9.586, 1.742, 11.031], [6.479, 9.804, 4.431], [4.295, 7.811, 4.16], [11.239, 10.357, 4.693], [7.096, 1.486, 0.201], [3.167, 9.334, 9.255], [8.315, 12.192, 10.062], [4.022, 4.876, 3.143], [12.08, 7.99, 2.711], [11.452, 4.451, 3.462], [1.131, 3.386, 5.169], [9.564, 1.04, 7.887], [8.96, 8.475, 6.453], [5.718, 8.573, 10.545], [7.414, 3.998, 11.375], [1.414, 6.45, 3.813], [0.825, 12.483, 4.183], [12.023, 3.237, 8.812], [5.379, 11.536, 9.786], [5.055, 0.053, 1.873], [12.128, 0.195, 9.652], [0.22, 5.616, 6.663], [5.662, 4.486, 8.318], [12.242, 8.387, 6.608], [2.407, 8.23, 6.639], [7.764, 6.751, 12.686], [0.959, 11.057, 6.716], [4.416, 1.452, 8.242], [9.971, 6.814, 1.588], [6.762, 1.718, 9.844], [10.302, 9.933, 0.991], [10.853, 10.845, 10.994], [10.564, 3.558, 6.203], [0.691, 4.92, 11.034], [10.786, 11.141, 7.637], [7.909, 6.76, 9.506], [2.63, 12.228, 8.934], [2.544, 7.56, 11.651], [4.919, 7.545, 0.992], [10.737, 6.002, 8.236], [2.906, 5.122, 0.301], [0.904, 1.224, 7.256], [12.629, 1.721, 2.807], [7.095, 6.614, 3.113], [1.683, 2.075, 0.251], [0.457, 7.311, 9.263], [12.03, 4.407, 0.751], [8.517, 9.319, 11.43], [12.145, 12.851, 0.198], [6.447, 11.327, 12.679], [10.259, 4.953, 11.258], [3.534, 6.398, 9.077], [2.212, 12.099, 1.363], [5.74, 7.544, 7.057], [7.843, 11.918, 2.487], [10.353, 6.549, 4.955], [2.289, 3.882, 8.209], [7.243, 2.522, 6.412], [11.299, 7.7, 11.72], [5.893, 0.076, 4.878], [4.226, 0.536, 11.786], [8.663, 11.775, 5.589], [2.252, 8.774, 1.777], [8.709, 4.28, 1.394], [10.126, 1.862, 1.144]]}}, "structure_relaxed_by_dft": {"cubic_cell_side_angstrom": 12.957, "positions_angstrom": {"Al": [[6.837, 12.767, 7.678], [5.172, 5.955, 11.478], [0.57, 6.835, 0.483], [1.29, 3.955, 2.455], [8.107, 5.551, 6.759], [8.464, 4.337, 4.346], [4.883, 10.19, 1.949], [10.719, 12.463, 2.776], [12.758, 10.713, 2.144], [5.904, 4.863, 1.027], [1.011, 9.314, 4.356], [10.395, 8.668, 9.05], [7.423, 9.037, 1.473], [4.499, 2.676, 0.84], [3.175, 0.059, 6.025], [9.072, 8.922, 3.496], [3.352, 5.55, 6.051], [5.919, 5.032, 5.285], [9.258, 12.401, 12.952], [1.558, 12.409, 11.627], [8.76, 3.792, 8.861], [12.142, 2.576, 11.656]], "Zr": [[4.844, 10.619, 6.867], [3.631, 10.402, 12.178], [11.394, 0.642, 5.624], [7.729, 9.915, 8.287], [2.909, 1.592, 3.256], [9.041, 1.569, 4.091], [1.543, 1.969, 10.237], [0.391, 10.508, 9.566], [3.399, 10.894, 4.24], [6.351, 2.772, 3.19], [4.091, 3.426, 10.793], [0.488, 9.787, 12.513], [4.237, 2.741, 5.586], [9.554, 1.805, 11.151], [6.458, 9.747, 4.424], [4.299, 7.746, 4.147], [11.236, 10.29, 4.605], [7.125, 1.39, 0.299], [3.18, 9.422, 9.164], [8.368, 12.2, 10.141], [3.962, 4.762, 3.176], [12.104, 7.936, 2.658], [11.452, 4.46, 3.472], [1.022, 3.294, 5.188], [9.545, 1.0, 7.944], [8.992, 8.44, 6.41], [5.689, 8.488, 10.377], [7.268, 3.965, 11.497], [1.44, 6.433, 3.748], [0.806, 12.401, 4.22], [11.999, 3.185, 8.776], [5.484, 11.456, 9.835], [5.071, 0.054, 1.916], [12.047, 0.26, 9.667], [0.243, 5.64, 6.663], [5.628, 4.45, 8.275], [12.209, 8.326, 6.528], [2.494, 8.176, 6.632], [7.667, 6.74, 12.701], [1.127, 10.961, 6.726], [4.452, 1.57, 8.148], [9.961, 6.846, 1.524], [6.786, 1.697, 9.846], [10.257, 9.931, 0.952], [10.906, 10.783, 11.022], [10.518, 3.606, 6.204], [0.656, 5.004, 10.952], [10.897, 11.138, 7.54], [7.831, 6.718, 9.483], [2.809, 12.358, 9.06], [2.575, 7.602, 11.608], [4.856, 7.539, 1.083], [10.685, 5.972, 8.261], [2.869, 5.066, 0.293], [0.891, 1.128, 7.292], [12.689, 1.655, 2.836], [7.104, 6.664, 3.185], [1.644, 2.139, 0.278], [0.406, 7.464, 9.169], [12.02, 4.504, 0.753], [8.524, 9.235, 11.344], [12.116, 12.869, 0.086], [6.512, 11.291, 12.759], [10.116, 5.008, 11.332], [3.421, 6.342, 9.131], [2.22, 12.106, 1.425], [5.693, 7.529, 7.03], [7.846, 11.937, 2.545], [10.28, 6.545, 4.86], [2.273, 3.887, 8.185], [7.248, 2.521, 6.441], [11.311, 7.677, 11.668], [5.931, 0.069, 4.949], [4.292, 0.538, 11.798], [8.658, 11.731, 5.61], [2.221, 8.822, 1.725], [8.729, 4.315, 1.403], [10.223, 1.936, 1.211]]}}, "run_times": ["tight r²SCAN relaxation in our DFT code, 6 runs (100 atoms): 22 to 66 s each on 16 vCPUs (AMD EPYC, Intel Xeon).", "r²SCAN relaxations in our DFT code at a strain of each sign, 27 runs (100 atoms): 45 to 135 s each on 16 vCPUs (AMD EPYC, Intel Xeon)."]}